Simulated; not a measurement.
{"formula": "NaClO3", "space_group": "P2_13", "property": "second-order optical susceptibility", "method": {"name": "r²SCAN perturbation theory to third order, for the electrons at low frequency with the ions held", "program": "The DFT code, with our own scripts for the figures over directions", "known_error": "In our tests on 17 crystals with gaps over 1.5 eV in r²SCAN, a main entry was typically 15% from the one measured with infrared light and at worst 3 times it, in NaNO₂, and small entries were far rougher."}, "notes": ["The response has local fields but no excitons, and keeps r²SCAN's own gap, which is about 6.2 eV on its k-mesh, though a mesh can miss the band edges.", "d is half of χ⁽²⁾, in Voigt's notation with x, y and z along a, b and c. Symmetry, and Kleinman's at low frequency, gives the entries that aren't listed, and all change sign in the inverted crystal.", "A powder's d is Kurtz and Perry's root mean square over orientations, which ignores phase matching. The largest d is a size, without its sign.", "Miller's ratio is the powder's d over the cube of the mean linear susceptibility.", "A direction in square brackets is a lattice vector's.", "The remaining notes are on the crystal's structure and ground state.", "The gap in r²SCAN is typically 20 to 30% too narrow, by our tests."], "structure": {"cell": {"a": 6.538}, "sites": [["Na", "4a", 0.0693, 0.0693, 0.0693], ["Cl", "4a", 0.4152, 0.4152, 0.4152], ["O", "12b", 0.0008, 0.1994, 0.4064]], "relaxed_in": "r²SCAN", "starting_structure": "a measured one from the Crystallography Open Database"}, "values": {"powder_d_pm_per_V": 0.26, "largest_d_with_pump_and_harmonic_polarised_alike_pm_per_V": 0.36, "light_polarised_for_that_d": "along [111]", "d_pm_per_V": {"d14": -0.31}, "refractive_index": 1.525, "miller_ratio_pm_per_V": 0.114}, "measured": ["Measured: refractive index 1.5151 (G0_3, at 589 nm).", "Measured: refractive index 1.515 (powder, at 589 nm, grain immersion in white light).", "Measured: refractive index 1.512 (at 694.3 nm)."], "ground_state": {"method": "r²SCAN", "program": "dft", "energy_above_hull_meV_per_atom": 121, "magnetic_order": "none"}, "run_times": {"this_property": ["r²SCAN DFPT Raman tensors and χ⁽²⁾ with their ground state (20 atoms, 3×3×3 k-mesh, further k-points of its own for the field's response): 19 s on 16 vCPUs (AMD EPYC)."]}}